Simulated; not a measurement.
{"formula": "TlBa2YCu2O7", "space_group": "P4/mmm", "property": "band gap and magnetic moments under pressure", "method": {"name": "r²SCAN, from cells of slightly less and more volume with the shape and atoms relaxed, at 0 K", "program": "dft", "known_error": "In our tests of r²SCAN on nine mostly stiff crystals without moments, the gap's dE/d ln V was on average 1.0 eV from the measured one and its dE/dP 7 meV per GPa, though a soft crystal's error per GPa can be many times that, and those tests say nothing of a magnet's slopes."}, "notes": ["The slopes leave out spin–orbit coupling, which can change them.", "The remaining notes are on the crystal's structure and ground state.", "r²SCAN can choose the wrong magnetic order, or give one to a crystal that really has none."], "caution": "Some of these results are doubtful; see the notes after them.", "values": {"gap_slope_with_pressure_meV_per_GPa": 1.6, "gap_slope_with_log_volume_eV": -0.18, "least_direct_gap_slope_with_log_volume_eV": -2.43, "log_moment_slope_with_log_volume": 0.12, "hydrostatic_bulk_modulus_GPa": 111}, "structure": {"cell": {"a": 3.842, "c": 12.591}, "sites": [["Tl", "1a", 0, 0, 0], ["Ba", "2h", 0.5, 0.5, 0.207], ["Y", "1d", 0.5, 0.5, 0.5], ["Cu", "2g", 0, 0, 0.3737], ["O", "1c", 0.5, 0.5, 0], ["O", "2g", 0, 0, 0.1649], ["O", "4i", 0, 0.5, 0.3865]], "relaxed_in": "r²SCAN", "starting_structure": "a calculated one from the Materials Project"}, "ground_state": {"method": "r²SCAN", "program": "dft", "energy_above_hull_meV_per_atom": 0, "band_gap_eV": 0.41, "band_gap_with_spin_orbit_eV": 0.39, "magnetic_order": "antiferromagnetic"}, "notes_on_the_results": {"notes": ["With 2% less and more volume (steps of 0.02 in ln V), and the shape and atoms relaxed, in the same magnetic order, the pressure changes by +2.34 and −2.10 GPa, which is a bulk modulus of 111 GPa. Each 1% of volume changes a by 0.24% and c by 0.52%.", "The r²SCAN gap changes by +3 meV when squeezed and by −4 meV when stretched, so dE/d ln V is −0.18 eV and dE/dP is 1.6 meV per GPa.", "The least direct gap changes by +50 meV when squeezed and by −47 meV when stretched, so its dE/d ln V is −2.43 eV and its dE/dP is 21.9 meV per GPa.", "The integral of the spin density's size, which is 0.10 μB per atom, changes by −0.26% when squeezed and by +0.23% when stretched, so d ln m/d ln V is 0.12.", "A slope of under 1 eV in the volume is within the method's error, so even its sign is unsure.", "The remaining notes are on the crystal's structure and ground state.", "Without a U, the gap in r²SCAN of a compound with moments on an open d shell can be several times too narrow."]}, "run_times": {"this_property": ["r²SCAN relaxation in a fixed cell, 5 runs (26 atoms, 100 k-points, spin-polarised): from 26 s (3 steps) to 63 s (5 steps) on 16 vCPUs (AMD EPYC), summing to 3.3 min.", "r²SCAN single point with band energies, 3 runs (26 atoms, 100 k-points, bands at 18 k-points, spin-polarised): 20 to 23 s each on 16 vCPUs (AMD EPYC), summing to 65 s.", "Together these used 71 vCPU-minutes."]}}